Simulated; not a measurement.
{"formula": "VMn3Ir12", "space_group": "P4/mmm", "property": "orbital make-up of the electronic states", "method": {"name": "r²SCAN, with Löwdin's projections of the states", "program": "our DFT code", "known_error": "In our tests on 61 crystals, our DFT code and VASP agreed within 0.05 eV on a centre and 1 point on a share nine times in ten, but another choice of orbitals often changes a share by 10 to 60% of itself, and typically moves a centre by 0.1 eV, or by 0.3 for an early metal's d and 0.7 for a metal's p."}, "notes": ["Our DFT code projects the states on free atoms' orbitals, made orthogonal by Löwdin's method, and our own script averages over energy, so counts and shares are approximate.", "A shell's centre is the mean energy of the middle 80% of its filled states, over all its element's atoms, and its marks are the means around their 10% and 90% points. Its count includes its share of the bonds, so a formally empty shell has one too.", "Energies are from the Fermi level, and states are counted down to −12 eV, or −17 for V 3d. A shell may have gaps between its marks, so its centre is a mean and needn't be a level. Weight in a distant band can pull a mark far out, and the centre too.", "Densities of states are of both spins, and are converged to about 5%, except beside narrow peaks and in dips. Those at the Fermi level are averaged over about 0.1 eV, so beside a steep edge they take in its tail.", "The rest of the states lies in shells that aren't named, such as most elements' outer s, or in no orbital, as between the atoms. Most metals' empty p shells aren't projected on, so their neighbours' counts and shares take in part of that weight.", "These states are calculated without spin–orbit coupling, which would split Ir 5d.", "The remaining notes are on the crystal's structure and ground state.", "r²SCAN can give a metal moments that are too large, or that the real one lacks, and can choose the wrong order."], "caution": "The crystal's structure or ground state is in some doubt; see the notes after the results.", "values": {"filled_shells": {"V 3d": {"electrons_per_atom": 3.8, "centre_eV": -2.63, "lower_mark_eV": -6.0, "upper_mark_eV": -0.6}, "Mn 3d": {"electrons_per_atom": 5.6, "centre_eV": -2.85, "lower_mark_eV": -5.4, "upper_mark_eV": -0.8}, "Ir 5d": {"electrons_per_atom": 7.9, "centre_eV": -3.54, "lower_mark_eV": -6.2, "upper_mark_eV": -0.8}}, "states_at_the_fermi_level_per_eV_per_atom": 0.83, "mean_states_per_eV_per_atom_in_ranges_from_the_fermi_level": {"−1.5 to 0 eV": 1.08, "−0.3 to 0 eV": 0.96, "0 to 0.3 eV": 0.74, "0 to 1.5 eV": 0.73}, "shares_at_the_fermi_level_percent": {"Ir 5d": 73, "Mn 3d": 12, "V 3d": 5, "the rest": 9}, "states_at_the_fermi_level_per_eV_per_atom_of_its_element": {"V 3d": 0.68, "Mn 3d": 0.55, "Ir 5d": 0.82}}, "structure": {"cell": {"a": 3.813, "c": 15.312}, "sites": [["V", "1a", 0, 0, 0], ["Mn", "1b", 0, 0, 0.5], ["Mn", "2g", 0, 0, 0.25], ["Ir", "1c", 0.5, 0.5, 0], ["Ir", "1d", 0.5, 0.5, 0.5], ["Ir", "2h", 0.5, 0.5, 0.2492], ["Ir", "4i", 0, 0.5, 0.1221], ["Ir", "4i", 0, 0.5, 0.3748]], "relaxed_in": "r²SCAN", "starting_structure": "a calculated one from the Alexandria database"}, "ground_state": {"method": "r²SCAN", "program": "our DFT code", "energy_above_hull_meV_per_atom": 17, "magnetic_order": "ferrimagnetic", "kind_of_order_is_decided_in_this_method": false}, "notes_on_the_results": {"notes": ["Within 1.5 eV of the Fermi level the density of states, per eV and atom and averaged over about 0.1 eV, is highest (1.31) at −1.25 eV. Within 1.5 eV of the Fermi level it is lowest (0.64) at +0.45 eV.", "The remaining notes are on the crystal's structure and ground state.", "The magnetic order is undecided, since the lowest states are too close to rank with confidence."]}, "run_times": {"this_property": ["Our DFT code, r²SCAN single point with density of states (16 atoms, 243 k-points, 1,445-point k-mesh for the density of states, spin-polarised): 1.7 min on 16 vCPUs (Intel Xeon)."]}}